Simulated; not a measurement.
{"formula": "K3Zn2F7", "space_group": "I4/mmm", "property": "point defect", "of": {"defect": "K on Zn's site"}, "method": {"name": "HSE06 supercell at one k-point, with the atoms held where r²SCAN left them after a search in PBEsol, and corrected for its size", "program": "VASP 6.6.1, with our DFT code for the band gap and the permittivities, and pydefect 0.10.1 for the correction", "known_error": "This sort of defect wasn't checked systematically, but donors' levels deeper than 0.1 eV were 0.3 eV from measured ones on average, and anion vacancies' 0.5 eV; it binds localised holes less deeply than our study in r²SCAN, by up to 2 eV in the widest gaps."}, "notes": ["Charges from +1 to −1 were calculated, in a supercell of 108 atoms whose images lie 12.1 Å apart. There, at one mean-value k-point, away from Γ, VASP relaxed nine defect structures with PBEsol, and then, with r²SCAN, the best at each charge that the defect held. A relaxation stops, often at its first step in the second functional, once it is predicted to gain under 4 meV more in the first or 8 meV in the second, and that gain is counted. One that runs out of steps may have up to 50 meV left. The size correction (after Kumagai and Oba) uses a static permittivity of 5.9 to 8.2 by axis.", "Only the nearest neighbours are listed, so longer bonds may be left out.", "The remaining notes are on the crystal's structure and ground state.", "The gap of a halide in r²SCAN is typically 25 to 35% too narrow, by our tests."], "caution": "Some of these results are doubtful; see the notes after them.", "values": {"host_band_gap_eV": 6.63, "stable_charges": [0, -1], "further_charges_may_be_stable": true, "transition_levels": [{"charges": "0/-1", "above_valence_band_eV": null, "below_conduction_band_eV": null}]}, "structure": {"cell": {"a": 4.05, "c": 21.085}, "sites": [["K", "2a", 0, 0, 0], ["K", "4e", 0, 0, 0.1844], ["Zn", "4e", 0, 0, 0.4035], ["F", "2b", 0, 0, 0.5], ["F", "4e", 0, 0, 0.3083], ["F", "8g", 0, 0.5, 0.0949]], "relaxed_in": "r²SCAN", "starting_structure": "a measured one from the Crystallography Open Database"}, "ground_state": {"method": "r²SCAN", "program": "our DFT code", "energy_above_hull_meV_per_atom": 0, "magnetic_order": "none"}, "notes_on_the_results": {"notes": ["VASP then ran HSE06 on two of the defect's structures and on the perfect cell, with the atoms held. Those are the states that were stable in r²SCAN or might become so, and the hybrid hasn't tested any other charge. The valence-band top is the perfect cell's highest level, moved by r²SCAN's step from its k-point to the true top, and the gap of 6.6 eV is HSE06's by our DFT code.", "As the Fermi level rises through the gap, the defect's charge goes from 0 to −1. (0/−1) isn't settled: at a charge of 0, the study in r²SCAN, with self-interaction taken out, traps its hole, and the hybrid binds it less than that study does, and by under 0.6 eV if at all, on a structure from that study. It isn't known whether the defect can turn positive.", "Counting from the valence-band top, the study from r²SCAN's energies, in the same gap, has (0/−1) at 1.77 eV. That study's energy at a charge of 0 isn't plain r²SCAN's, whose self-interaction tends to spread a carrier. The trapped hole's energy is taken from its orbital, as calculated in the same structure without that carrier.", "At a charge of −1, it has 6 F at 2.31 to 2.42 Å, where Zn had 6 F at 2.01 to 2.04 Å.", "With self-interaction taken out, the study in r²SCAN traps a hole 1.77 eV from the valence-band top, at a charge of 0. Methods can differ by half an eV or more on such a carrier, even on one structure.", "These further numbers aren't settled. A state at a charge of 0 isn't counted, since a carrier is bound less than in r²SCAN with its self-interaction taken out. If it is counted, then by HSE06's own states, at 0 and −1, (0/−1) lies 0.26 eV above the valence-band top.", "No starting structure put a second hole into the first one's distortion, so a state with two may lie lower than any here, which would deepen its level or add one.", "HSE06 often makes so wide a gap too narrow, by a few tenths of an eV or, in the widest, by over 2 eV, so levels may lie further from one edge or both than is given, and one just inside the true gap may be missed."]}, "run_times": {"this_property": ["Our DFT code, r²SCAN single point (12 atoms, 64 k-points): 5 s on 4 vCPUs (Intel Xeon 6975P-C).", "Our DFT code, HSE06 single point with band energies (12 atoms, 49 k-points, bands at 2 k-points): 28 s on 16 vCPUs (AMD EPYC).", "Our DFT code, r²SCAN single point with band energies (12 atoms, 147 k-points, bands at 4 k-points): 5 s on 4 vCPUs (Intel Xeon 6975P-C).", "Our DFT code, r²SCAN DFPT Γ-point phonons, permittivity and Born charges with their ground state (12 atoms, 64 k-points, further k-points of its own for the field's response): 53 s on 4 vCPUs (Intel Xeon 6975P-C).", "pydefect, finite-size charge corrections, 17 runs: 2 to 4 s each on 4 vCPUs, summing to 49 s.", "Its runs, timed or not, include those on the perfect crystal, and the semilocal search for the defect's structures."]}}